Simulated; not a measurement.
{"formula": "Sc2Pt2Al", "space_group": "C2/c", "property": "Bader charges", "method": {"name": "r²SCAN, with Bader's analysis of the density", "program": "our DFT code", "known_error": "In our tests on over 100 crystals, our DFT code's and VASP's mean charges of an element differed by 0.01 e in the median, and by about 0.3 e at most, in perchlorates, where our DFT code's match a calculation with all the electrons."}, "notes": ["A Bader charge is not an oxidation state: in a salt it's usually smaller, and in an alloy it also counts how the atoms share the space.", "Our own script averages the atoms' charges, and gives any maximum of the density on a bond between two like atoms of a non-metal or metalloid to those atoms.", "Electrons between the atoms, as in an electride, count as an atom's unless the density has a maximum there.", "The values leave out spin–orbit coupling."], "values": {"mean_charges_e": {"Sc": 1.64, "Pt": -2.29, "Al": 1.31}, "mean_basin_volumes_Å3": {"Sc": 11.3, "Pt": 28.6, "Al": 11.4}}, "structure": {"cell": {"a": 9.597, "b": 5.202, "c": 7.576, "beta": 104.94}, "sites": [["Sc", "8f", 0.1514, 0.1531, 0.151], ["Pt", "8f", 0.1293, 0.362, 0.5018], ["Al", "4e", 0, 0.6675, 0.25]], "relaxed_in": "r²SCAN", "starting_structure": "a calculated one from the Alexandria database"}, "ground_state": {"method": "r²SCAN", "program": "our DFT code", "energy_above_hull_meV_per_atom": 81, "magnetic_order": "none"}, "run_times": {"this_property": ["Our DFT code, r²SCAN single point with Bader charges (10 atoms, 480 k-points): 20 s on 16 vCPUs (Intel Xeon)."]}}